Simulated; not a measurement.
{"formula": "SiS2", "space_group": "I-42d", "property": "point defect", "of": {"defect": "Ti on Si's site"}, "method": {"name": "r²SCAN supercell at one k-point, searched from several starting structures in PBEsol, corrected for its size, and set against HSE06's band edges", "program": "VASP 6.6.1, with our DFT code for the band edges and the permittivity, and pydefect 0.10.1 for the correction", "known_error": "This sort of defect wasn't checked systematically, but donors' levels deeper than 0.1 eV were 0.4 eV from measured ones on average, and anion vacancies' 0.6 eV, and localised holes were up to 0.8 eV too deep; formation energies were 0.5 eV off for Schottky and Frenkel pairs, nearly all in halides, and a like calculation of neutral oxygen vacancies was 0.8 eV off."}, "notes": ["Charges from +2 to −2 were calculated, in a supercell of 48 atoms whose images lie 11.1 Å apart. There, at one mean-value k-point, away from Γ, VASP relaxed 15 defect structures with PBEsol, and then, with r²SCAN, the best at each charge that the defect held. A relaxation stops, often at its first step in the second functional, once it is predicted to gain under 4 meV more in the first or 8 meV in the second, and that gain is counted. One that runs out of steps may have up to 50 meV left. The size correction (after Kumagai and Oba) uses a static permittivity of 6.7 to 7.7 by axis.", "Where Ti has a partly filled d or f shell, its levels are less sure, since r²SCAN misplaces such a shell.", "The remaining notes are on the crystal's structure and ground state.", "The measured crystal that matches it was made under high pressure, and may be only metastable at normal pressure.", "A real form can lie above another if it is made at high pressure or temperature. DFT can also misrank two forms, as r²SCAN puts rutile above anatase, and hcp Co above bcc.", "The gap in r²SCAN is typically 20 to 30% too narrow, by our tests."], "caution": "Some of these results are doubtful; see the notes after them.", "values": {"host_band_gap_eV": 4.2, "stable_charges": [1, 0, -1], "transition_levels": [{"charges": "+1/0", "above_valence_band_eV": 0.06, "below_conduction_band_eV": 4.15, "kind": "hole localised at the defect"}, {"charges": "0/-1", "above_valence_band_eV": 2.85, "below_conduction_band_eV": 1.36}], "formation_energy_with_fermi_level_at_valence_band_top_eV": {"+2": 1.56, "+1": 0.95, "0": 1.01, "-1": 3.85, "-2": 8.13}, "formation_energy_with_fermi_level_in_mid_gap_eV": 1.01, "growth_for_these_energies": {"favours_the_defect": "most", "chemical_potentials_from_elements_at_0_K_eV": {"Ti": -2.96, "Si": -0.68}, "in_equilibrium_with": ["solid TiS₂ from the Materials Project"]}, "unpaired_electrons": {"+1": 1, "0": 0, "-1": 1}, "capture_of_a_carrier": {"charge_before": -1, "captures": "hole", "zero_phonon_line_eV": 2.84, "relaxation_energy_eV": 0.32, "mean_phonon_energy_meV": 54, "huang_rhys_factor": 5.9, "classical_barrier_to_nonradiative_capture_eV": 5.02, "emission_peak_if_radiative_eV": 2.53, "emission_width_at_300_K_eV": 0.35}}, "structure": {"cell": {"a": 5.553, "c": 8.7}, "sites": [["Si", "4a", 0, 0, 0], ["S", "8d", 0.2177, 0.25, 0.125]], "relaxed_in": "r²SCAN", "starting_structure": "a measured one from the Crystallography Open Database"}, "ground_state": {"method": "r²SCAN", "program": "our DFT code", "energy_above_hull_meV_per_atom": 22, "magnetic_order": "none"}, "notes_on_the_results": {"notes": ["Aligned by the mean electrostatic potential, HSE06's valence-band top lies 0.46 eV below r²SCAN's, and its conduction-band bottom 0.19 eV above r²SCAN's, whose gap is 3.56 eV with the supercell's settings. Unless it is said below, a deep level stays put while those edges move, so its depth changes by that edge's shift.", "At the level (+1/0) the hole is localised on a pair of S that were 3.60 Å apart. Its energy is taken from the orbital that it empties, in the distorted cell with that orbital filled, since r²SCAN would spread it out, and moves with the valence-band top from r²SCAN to HSE06.", "At a charge of 0, it has 4 S at 2.28 Å, where Si had 4 S at 2.14 Å. At a charge of −1, with one unpaired electron and 86% of the atoms' spin on one Ti, it has 4 S at 2.33 Å, where Si had 4 S at 2.14 Å. At a charge of +1 the defect has the localised hole. It is shared by two S, which close from 3.60 to 3.26 Å and hold 38% and 26% of its orbital.", "At a charge of +2 it or the atoms near it can rearrange, but the best such structure that was found misses being stable by 0.61 eV where it comes nearest: it has 5 S at 2.22 to 2.69 Å, where Si had 4 S at 2.14 Å, and lies 1.2 Å off the site, and one S atom has moved 1.3 Å off its site.", "At a charge of −1 the defect can capture a hole from the valence-band top, which frees 2.84 eV. The atoms then move, by 1.1 amu^½ Å in mass-weighted distance, and give 0.32 eV to phonons, so the emission peaks at 2.53 eV. Of that relaxation, 0.13 eV is the correction for the cell's size, mostly for the ions' polarisation beyond it. The motion and its forces are only those within the cell. By the forces that set off that motion, the phonons' mean energy is 54 meV, and so the Huang–Rhys factor is 5.9. That makes the band 0.31 eV wide at half its height in the cold, and 0.35 eV at 300 K. The two states' parabolas cross 5.0 eV up, which is the classical barrier to capture without light. Any error in HSE06's gap passes into these energies. Stiff modes rule the phonons' mean energy, so the Huang–Rhys factor is a lower bound. In our tests in GaN, this method's emission peaks were 0.15 to 0.9 eV too low.", "With the Fermi level less than 0.35 eV below the conduction-band bottom its energy is below zero, so it would form until it had pushed the Fermi level back.", "The level (+1/0) lies so near the valence-band top that the charge +1 may not be stable. An electron that might trap itself beside it wasn't sought. Only the nearest neighbours are listed, so longer bonds may be left out. HSE06 often makes so wide a gap too narrow, by a few tenths of an eV or, in the widest, by over 2 eV, so levels may lie further from one edge or both than is given, and one just inside the true gap may be missed. The edges' error also passes into the formation energies of charged states, and of those with a shallow or localised carrier.", "The remaining notes are on the crystal's structure and ground state.", "The crystal lies 22 meV per atom above another structure of this formula, one built by analogy with a form of GeS₂, in space group P2_1/c, whose strongest bonds, judged by their lengths, form layers."]}, "run_times": {"this_property": ["Our DFT code, r²SCAN single point (6 atoms, 75 k-points): 5 s on 4 vCPUs (AMD EPYC).", "Our DFT code, HSE06 single point with band energies (6 atoms, 75 k-points, bands at 2 k-points): 17 s on 16 vCPUs (AMD EPYC).", "Our DFT code, r²SCAN single point with band energies (6 atoms, 128 k-points, bands at 4 k-points): 5 s on 4 vCPUs (AMD EPYC).", "Our DFT code, r²SCAN DFPT Γ-point phonons, permittivity and Born charges with their ground state (6 atoms, 75 k-points, further k-points of its own for the field's response): 19 s on 4 vCPUs (AMD EPYC).", "pydefect, finite-size charge corrections, 21 runs: 2 to 3 s each on 4 vCPUs (Intel Xeon), summing to 43 s.", "Its runs, timed or not, include those on the perfect crystal, and any on an element, but not those behind its hull of competing phases."]}}